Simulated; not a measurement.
{"property": "the equilibrium shape of a monolayer island, and the repulsion between steps, from series of vicinal faces", "crystal": "TiN, in the rock salt structure", "terrace": "Ti-ended (111)", "series": ["Steps on Ti-ended TiN(111), by the step's direction"], "method": "Plane-wave PAW DFT in VASP 6.6.1, in r²SCAN+rVV10, PBEsol, RPBE and LDA, with the datasets N and Ti_pv (made for PBE), a cutoff of 500 eV and 0.3 eV of first-order Methfessel–Paxton smearing, from which the energies are extrapolated to none. In rVV10, b is 11.95. PBEsol relaxed the atoms, keeping their symmetry, until no force passed 0.009 eV/Å, with rough real-space projectors and 12 to 55 k-points in the whole zone. Each method's energy is a single point on that structure, stretched to the method's own bulk lattice, on 56 to 264 k-points in PBEsol and as dense a mesh in the others. Each slab's energy includes a small correction for the truncation of its Ewald sum. The runs have no spin. There is no spin–orbit, zero-point or thermal term. No reconstruction was tried, though some real faces and edges have one. The slabs are about 18 Å thick.", "definitions": "A step's energy is that of a vicinal face, which is a regular staircase of steps one layer high, less that of its terraces, from flat slabs, for each length of step. Where an edge can end in several ways the lowest of those compared counts, with the chemical potentials midway between the pure elements' limits. So that the steps are alike, the A step's ending with a further row of N added to its terraces or taken from them is left out, though it can lie lower. Elastic and dipolar forces between steps add a strength over the squared width to the lone step's energy. The fit takes that form. Its ± adds in quadrature its standard error, from few points, and its change when the terraces' energy comes from the two flat slabs of the nearest thicknesses in place of a line through all. It leaves out other errors that the points share. These terraces are narrow, and electronic interactions, which can have either sign, may outweigh that term, so a strength isn't resolved if it's within about three errors of zero, or if the energies change little more with the width than in the numerical checks. The ratios and the shape use each step's widest terraces, and not the fit. The shape is Wulff's construction for a large island one layer high at 0 K, from these directions alone. At real temperatures kinks round its corners.", "known_errors": "This method missed our check against eight ratios of step energies from measured island shapes, which are at finite temperature. r²SCAN+rVV10's median error was 14% (PBEsol 12%, LDA 10%, RPBE 21%), against our mark of 5%, and 15% for guessing that all steps are alike. It was within 7% on Cu(111), Cu(100), Al(111) and Pb(111), and 22% high on Pt(111). Those figures are for Al's first slabs, which were 18 Å thick. At 24 Å, with a denser k-mesh and wider smearing, r²SCAN+rVV10's ratio for Al(111) goes from 3% low to 7% low, which puts the wrong step lowest. In PBEsol tests, steps' energies on Cu(111), Cu(100), Ru(0001), Mo(110) and Ir(111) stayed within ±1.5% in slabs 16 to 24 Å thick. Al's were up to 17% higher at 18 Å than at 24 Å with a denser k-mesh and wider smearing. From 24 to 36 Å, four of Al's then stayed within ±3%. One on Ir(110) varied by ±9% from 18 to 30 Å, one on Pb(100) by ±10% from 18 to 24 Å, and one on Pb(111) by ±13% from 18 to 36 Å. On wide terraces of Cu and Ag, a k-mesh 1.7 times as dense each way moved them by 1 to 3%. So a ratio within about 5% of one isn't resolved.", "steps": {"the A step (close-packed, with a square microfacet)": {"vicinal_faces": ["(113)", "(112)", "(335)", "(223)"], "terraces'_widths_in_PBEsol_ang": [4.3, 6.9, 9.5, 12.0], "energies_meV_per_ang": {"PBEsol": [-133.1, -139.1, -135.0, -131.9], "RPBE": [-142.7, -147.5, -144.2, -141.5], "LDA": [-137.4, -143.2, -138.9, -135.5]}, "each_one's_largest_change_in_PBEsol_on_a_thinner_slab_or_a_coarser_k_mesh_meV_per_ang": [8.4, 4.1, 4.8, 1.8], "fitted_lone_step's_energy_meV_per_ang": {"r²SCAN+rVV10": "-146.7 ± 6.9", "PBEsol": "-135.0 ± 7.2", "RPBE": "-144.1 ± 6.5", "LDA": "-138.7 ± 7.2"}, "fitted_strength_of_repulsion_meV_ang": {"r²SCAN+rVV10": "115 ± 134", "PBEsol": "11 ± 143", "RPBE": "8 ± 130", "LDA": "-1 ± 145"}}, "the B step (close-packed, with a triangular microfacet)": {"vicinal_faces": ["(331)", "(221)", "(553)", "(332)"], "terraces'_widths_in_PBEsol_ang": [6.0, 8.6, 11.2, 13.8], "energies_meV_per_ang": {"PBEsol": [-151.6, -177.5, -176.9, -173.6], "RPBE": [-152.4, -177.9, -178.1, -175.7], "LDA": [-165.8, -191.8, -190.8, -187.0]}, "each_one's_largest_change_in_PBEsol_on_a_thinner_slab_or_a_coarser_k_mesh_meV_per_ang": [2.8, 1.1, 0.5, 3.0], "fitted_lone_step's_energy_meV_per_ang": {"r²SCAN+rVV10": "-224.8 ± 8.0", "PBEsol": "-184.9 ± 7.7", "RPBE": "-186.6 ± 6.9", "LDA": "-198.5 ± 7.9"}, "fitted_strength_of_repulsion_meV_ang": {"r²SCAN+rVV10": "1519 ± 450", "PBEsol": "1102 ± 413", "RPBE": "1184 ± 381", "LDA": "1058 ± 424"}}, "the open step along [11-2]": {"vicinal_faces": ["(153)", "(375)", "(243)", "(7 11 9)"], "terraces'_widths_in_PBEsol_ang": [4.5, 7.4, 8.9, 13.4], "energies_meV_per_ang": {"PBEsol": [-157.0, -177.9, -183.2, -186.7], "RPBE": [-163.2, -184.6, -189.3, -193.0], "LDA": [-168.7, -188.3, -194.0, -197.0]}, "each_one's_largest_change_in_PBEsol_on_a_thinner_slab_or_a_coarser_k_mesh_meV_per_ang": [3.5, 0.8, 0.8, 1.6], "fitted_lone_step's_energy_meV_per_ang": {"r²SCAN+rVV10": "-224.8 ± 3.2", "PBEsol": "-190.7 ± 3.5", "RPBE": "-197.1 ± 3.2", "LDA": "-200.9 ± 3.5"}, "fitted_strength_of_repulsion_meV_ang": {"r²SCAN+rVV10": "1036 ± 64", "PBEsol": "673 ± 66", "RPBE": "698 ± 61", "LDA": "635 ± 67"}}}, "lowest_step": {"r²SCAN+rVV10": "the open step along [11-2]", "PBEsol": "the open step along [11-2]", "RPBE": "the open step along [11-2]", "LDA": "the open step along [11-2]"}, "bulk_lattices_ang": {"r²SCAN+rVV10": {"a": 4.235}, "PBEsol": {"a": 4.211}, "RPBE": {"a": 4.28}, "LDA": {"a": 4.181}}, "doubts": ["Some of these results are doubtful; see the notes after them."], "notes_on_the_results": {"doubts": ["Of the (113) face: In r²SCAN+rVV10, spin lowers the thinner slab by 44 meV for each period of step, so that method's values, which are without spin, aren't of its lowest state. The other methods weren't tried with spin. The energy is negative in r²SCAN+rVV10, PBEsol, RPBE and LDA, by which the unreconstructed terrace may be unstable against forming steps.", "Of the (112) face: In r²SCAN+rVV10, spin lowers the thinner slab by 35 meV for each period of step, so that method's values, which are without spin, aren't of its lowest state. The other methods weren't tried with spin. The energy is negative in r²SCAN+rVV10, PBEsol, RPBE and LDA, by which the unreconstructed terrace may be unstable against forming steps.", "Of the (335) face: In r²SCAN+rVV10, spin lowers the thinner slab by 59 meV for each period of step, so that method's values, which are without spin, aren't of its lowest state. The other methods weren't tried with spin. The energy is negative in r²SCAN+rVV10, PBEsol, RPBE and LDA, by which the unreconstructed terrace may be unstable against forming steps.", "Of the (223) face: In r²SCAN+rVV10, spin lowers the thinner slab by 138 meV for each period of step, so that method's values, which are without spin, aren't of its lowest state. The other methods weren't tried with spin. The energy is negative in r²SCAN+rVV10, PBEsol, RPBE and LDA, by which the unreconstructed terrace may be unstable against forming steps.", "Of the (331) face: In r²SCAN+rVV10, spin lowers the thinner slab by 60 meV for each period of step, so that method's values, which are without spin, aren't of its lowest state. The other methods weren't tried with spin. The energy is negative in r²SCAN+rVV10, PBEsol, RPBE and LDA, by which the unreconstructed terrace may be unstable against forming steps.", "Of the (221) face: In r²SCAN+rVV10, spin lowers the thinner slab by 57 meV for each period of step, so that method's values, which are without spin, aren't of its lowest state. The other methods weren't tried with spin. The energy is negative in r²SCAN+rVV10, PBEsol, RPBE and LDA, by which the unreconstructed terrace may be unstable against forming steps.", "Of the (553) face: In r²SCAN+rVV10, spin lowers the thinner slab by 81 meV for each period of step, so that method's values, which are without spin, aren't of its lowest state. The other methods weren't tried with spin. The energy is negative in r²SCAN+rVV10, PBEsol, RPBE and LDA, by which the unreconstructed terrace may be unstable against forming steps.", "Of the (332) face: In r²SCAN+rVV10, spin lowers the thinner slab by 165 meV for each period of step, so that method's values, which are without spin, aren't of its lowest state. The other methods weren't tried with spin. The energy is negative in r²SCAN+rVV10, PBEsol, RPBE and LDA, by which the unreconstructed terrace may be unstable against forming steps.", "Of the (153) face: In r²SCAN+rVV10, spin lowers the thinner slab by 68 meV for each period of step, so that method's values, which are without spin, aren't of its lowest state. The other methods weren't tried with spin. The energy is negative in r²SCAN+rVV10, PBEsol, RPBE and LDA, by which the unreconstructed terrace may be unstable against forming steps.", "Of the (375) face: In r²SCAN+rVV10, spin lowers the thinner slab by 36 meV for each period of step, so that method's values, which are without spin, aren't of its lowest state. The other methods weren't tried with spin. The energy is negative in r²SCAN+rVV10, PBEsol, RPBE and LDA, by which the unreconstructed terrace may be unstable against forming steps.", "Of the (243) face: In r²SCAN+rVV10, spin lowers the thinner slab by 75 meV for each period of step, so that method's values, which are without spin, aren't of its lowest state. The other methods weren't tried with spin. The energy is negative in r²SCAN+rVV10, PBEsol, RPBE and LDA, by which the unreconstructed terrace may be unstable against forming steps.", "Of the (7 11 9) face: The single points leave forces of up to 0.35 eV/Å in r²SCAN+rVV10, so relaxing further in that method would change the energy more than usual. In r²SCAN+rVV10, spin lowers the thinner slab by 212 meV for each period of step, so that method's values, which are without spin, aren't of its lowest state. The other methods weren't tried with spin. The energy is negative in r²SCAN+rVV10, PBEsol, RPBE and LDA, by which the unreconstructed terrace may be unstable against forming steps.", "The steps around some island would cost no energy in r²SCAN+rVV10, PBEsol, RPBE and LDA, so no shape is given there."]}, "run_times": ["r²SCAN+rVV10 fit of a bulk lattice, in VASP, 2 runs (2 atoms): 189 to 1,588 s each on 16 vCPUs (AMD EPYC).", "PBEsol fit of a bulk lattice, in VASP, 2 runs (2 atoms): 48 to 453 s each on 16 vCPUs (AMD EPYC).", "RPBE fit of a bulk lattice, in VASP, 2 runs (2 atoms): 60 to 341 s each on 16 vCPUs (AMD EPYC).", "LDA fit of a bulk lattice, in VASP, 2 runs (2 atoms): 68 to 409 s each on 16 vCPUs (AMD EPYC).", "PBEsol relaxation of a slab, in VASP, 17 runs (7 to 28 atoms): 96 to 1,592 s each on 16 vCPUs (AMD EPYC, Intel Xeon).", "r²SCAN+rVV10 single point of a slab, in VASP, 23 runs (7 to 28 atoms): 163 to 3,051 s each on 16 vCPUs (AMD EPYC, Intel Xeon).", "r²SCAN+rVV10 fit of a bond length, in VASP (2 atoms): 509 s on 16 vCPUs (AMD EPYC).", "PBEsol single point of a slab, in VASP, 21 runs (7 to 28 atoms): 97 to 1,315 s each on 16 vCPUs (AMD EPYC, Intel Xeon).", "PBEsol fit of a bond length, in VASP (2 atoms): 61 s on 16 vCPUs (AMD EPYC).", "RPBE single point of a slab, in VASP, 13 runs (7 to 25 atoms): 135 to 1,173 s each on 16 vCPUs (AMD EPYC, Intel Xeon).", "RPBE fit of a bond length, in VASP (2 atoms): 78 s on 16 vCPUs (AMD EPYC).", "LDA single point of a slab, in VASP, 14 runs (7 to 25 atoms): 108 to 1,731 s each on 16 vCPUs (AMD EPYC, Intel Xeon).", "LDA fit of a bond length, in VASP (2 atoms): 56 s on 16 vCPUs (AMD EPYC).", "PBEsol relaxation of a slab, in VASP, 40 runs (33 to 133 atoms): 340 to 7,152 s each on 32 vCPUs (AMD EPYC, Intel Xeon).", "r²SCAN+rVV10 single point of a slab, in VASP, 58 runs (33 to 133 atoms): 203 to 40,693 s each on 32 vCPUs (AMD EPYC, Intel Xeon).", "PBEsol single point of a slab, in VASP, 62 runs (33 to 133 atoms): 606 to 17,220 s each on 32 vCPUs (AMD EPYC, Intel Xeon).", "RPBE single point of a slab, in VASP, 22 runs (35 to 133 atoms): 1,138 to 25,215 s each on 32 vCPUs (AMD EPYC, Intel Xeon).", "LDA single point of a slab, in VASP, 22 runs (35 to 133 atoms): 734 to 20,588 s each on 32 vCPUs (AMD EPYC, Intel Xeon).", "PBEsol relaxation of a slab, in VASP, which ended unfinished (133 atoms): 7,220 s on 32 vCPUs (AMD EPYC)."]}